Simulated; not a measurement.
{"formula": "Ca(H2PO2)2", "space_group": "C2/c", "property": "band gap", "method": {"name": "HSE06, without phonons or spin–orbit coupling, but for the values that name the coupling", "program": "dft"}, "notes": ["Coordinates of k are in the reciprocal axes of the conventional cell."], "values": {"band_gap_eV": 7.13, "gap_type": "indirect", "valence_top_at": "zone-boundary point k = (1, 0, 0)", "conduction_bottom_at": "Γ", "least_direct_gap_eV": 7.18, "least_direct_gap_at": "zone-boundary point k = (1, 0, 0)", "band_gap_with_spin_orbit_eV": 7.13}, "structure": {"cell": {"a": 14.968, "b": 5.665, "c": 6.483, "beta": 102.4}, "sites": [["Ca", "4e", 0, 0.1712, 0.25], ["H", "8f", 0.1735, 0.2211, 0.9357], ["H", "8f", 0.2239, 0.3104, 0.6473], ["P", "8f", 0.1439, 0.3113, 0.7296], ["O", "8f", 0.0768, 0.1326, 0.6075], ["O", "8f", 0.1114, 0.439, 0.2406]], "relaxed_in": "r²SCAN+rVV10", "starting_structure": "a calculated one from the Materials Project"}, "ground_state": {"method": "r²SCAN+rVV10", "program": "dft", "energy_above_hull_meV_per_atom": 52, "band_gap_eV": 6.04, "magnetic_order": "none"}, "notes_on_the_results": {"notes": ["Spin–orbit coupling doesn't change the gap in r²SCAN on this structure, and so is taken not to change HSE06's."], "on_the_method": {"known_error": "In our tests on 19 crystals other than halides to which it gave over 6 eV, HSE06 missed the measured gap, mostly an edge of absorption, by 0.65 eV on average, and was usually too narrow."}}, "run_times": {"this_property": ["HSE06 single point with band energies (22 atoms, 30 k-points, bands at 4 k-points): 18 s on 16 vCPUs (AMD EPYC).", "r²SCAN single point (22 atoms, 48 k-points): 10 s on 4 vCPUs (AMD EPYC).", "r²SCAN single point (22 atoms, 162 k-points): 9 s on 16 vCPUs (AMD EPYC).", "r²SCAN single point with band energies, 2 runs (22 atoms, 48 k-points): 7 s (bands at 20 k-points) and 12 s (bands at 105 k-points) on 16 vCPUs (AMD EPYC).", "r²SCAN+SOC single point with band energies (22 atoms, 48 k-points, with a search for the band edges over many further k-points): 32 s on 16 vCPUs (Intel Xeon).", "Together these used 21 vCPU-minutes.", "Of these, the runs added for a study of the band edges with spin–orbit coupling (methods run: r²SCAN, r²SCAN+SOC) used 17 vCPU-minutes.", "A calculation may also rest on runs that weren't added for it."]}}